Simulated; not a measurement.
{"formula": "MnPd6In", "space_group": "I4mm", "property": "relaxed structure and formation energy", "method": {"name": "r²SCAN", "program": "dft", "known_error": "On magnetic metals in our tests, it missed measured formation enthalpies by 0.08 eV per atom and volumes by 2% on average. Its competing phases and elements may have used any of our builds. Put on one zero, their energies agreed within 0.13 meV per atom in nine of ten, but about one magnetic run in fifty ended in another state."}, "notes": ["A learned potential took the relaxation's first steps, and DFT finished it. No distortion of lower symmetry was looked for, except any that an order of spins or orbitals brings, so the crystal may be unstable against one.", "The hull is built from a list of measured and predicted phases of these elements, in the same method. Most of those were relaxed by a learned potential and then loosely by DFT, which in a few left the potential's cell as it was.", "In our tests the cohesive energies of 22 transition metals missed by 0.4 eV per atom on average, and a compound carries its elements' errors in proportion.", "The states at the Fermi level are averaged over about 0.1 eV.", "A label such as Pd1 counts that element's sites, in the structure's order.", "The formation energy is relative to antiferromagnetic δ-Mn (lower in r²SCAN than its usual form), fcc Pd (ferromagnetic in r²SCAN, unlike the real metal; the moments lower that metal by about 10 meV per Pd atom) and tetragonal In.", "Our list of phases has no other structure of this formula, so none was compared.", "r²SCAN can give a metal moments that are too large, or that the real one lacks, and can choose the wrong order."], "caution": "Some of these results are doubtful; see the notes after them.", "values": {"formation_energy_eV_per_atom": -0.422, "energy_above_hull_meV_per_atom": 11, "cohesive_energy_eV_per_atom": 4.2, "band_gap_eV": 0.0, "states_at_fermi_level_per_eV_per_atom": 0.66, "unenhanced_sommerfeld_coefficient_mJ_per_K2_per_mol_of_atoms": 1.56, "density_g_per_cm3": 10.87, "volume_Å3_per_atom": 15.44, "magnetic_order": "antiferromagnetic", "kind_of_order_is_decided_in_this_method": false, "net_moment_μB_per_formula_unit": 0.0, "dimensions_of_bonding": 3, "is_polar": true, "nearest_neighbours_Å": {"Mn–Pd": 2.74, "Pd–Pd": 2.75, "Pd–In": 2.81}, "neighbours": {"Mn": "12 Pd (4 at 2.74, 4 at 2.76 and 4 at 2.81 Å) [cuboctahedron]", "Pd1": "8 Pd (4 at 2.81 and 4 at 2.83 Å) and 4 In at 2.81 Å [cuboctahedron]", "Pd2": "8 Pd (4 at 2.75 and 4 at 2.76 Å) and 4 Mn at 2.81 Å [cuboctahedron]", "Pd3": "8 Pd (2 at 2.75 and 6 at 2.81 Å), 2 Mn at 2.76 Å and 2 In at 2.83 Å [cuboctahedron]", "Pd4": "2 Mn at 2.74 Å, 8 Pd (2 at 2.76, 4 at 2.81 and 2 at 2.83 Å) and 2 In at 2.81 Å [cuboctahedron]", "In": "12 Pd (8 at 2.81 and 4 at 2.83 Å) [cuboctahedron]"}, "shortest_distances_of_other_pairs_Å": {"Mn–In": 3.88, "Mn–Mn": 3.97, "In–In": 3.97}, "lowest_mixture_of_other_formulas": [{"formula": "Pd3In", "space_group": "I4/mmm", "share_of_atoms": 0.5, "formation_energy_eV_per_atom": -0.503, "structure_is_from": "the Materials Project"}, {"formula": "MnPd3", "space_group": "I4/mmm", "share_of_atoms": 0.5, "formation_energy_eV_per_atom": -0.364, "structure_is_from": "the Materials Project"}], "energy_above_that_mixture_meV_per_atom": 11}, "structure": {"cell": {"a": 3.974, "c": 15.637}, "sites": [["Mn", "2a", 0, 0, 0], ["Pd", "2a", 0, 0, 0.2499], ["Pd", "2a", 0, 0, 0.5017], ["Pd", "4b", 0, 0.5, 0.1229], ["Pd", "4b", 0, 0.5, 0.3791], ["In", "2a", 0, 0, 0.7519]], "relaxed_in": "r²SCAN", "before_relaxation": {"source": "a calculated one from the Open Quantum Materials Database", "space_group": "I4mm", "cell": {"a": 4.039, "c": 15.618}, "sites": [["Mn", "2a", 0, 0, 0], ["Pd", "2a", 0, 0, 0.2502], ["Pd", "2a", 0, 0, 0.5014], ["Pd", "4b", 0, 0.5, 0.122], ["Pd", "4b", 0, 0.5, 0.3799], ["In", "2a", 0, 0, 0.7517]]}}, "notes_on_the_results": {"notes": ["The relaxed crystal is itself among the listed phases, one from OQMD.", "The magnetic order is undecided, since the lowest states are too close to rank with confidence."]}, "run_times": {"relaxation_and_ground_state": ["The learned potential PET-OMat, first guess at the structure, which DFT may not use (8 atoms): 9 s on 4 vCPUs (Intel Xeon).", "r²SCAN single point, 8 runs (8 atoms, spin-polarised): from 13 s (64 k-points) to 59 s (800 k-points) on 4 vCPUs (Intel Xeon), summing to 4.3 min.", "r²SCAN single point, 5 runs (spin-polarised): from 24 s (16 atoms, 392 k-points) to 68 s (32 atoms, 128 k-points, light settings) on 16 vCPUs (Intel Xeon), summing to 3.2 min.", "r²SCAN relaxation (8 atoms, 400 k-points, spin-polarised, 5 steps): 16 s on 16 vCPUs (Intel Xeon).", "r²SCAN single point with band energies (16 atoms, 392 k-points, bands at 111 k-points, spin-polarised): 47 s on 16 vCPUs (Intel Xeon).", "Together these used 86 vCPU-minutes."]}}